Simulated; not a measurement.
{"formula": "Ca2HfSnN4", "space_group": "P2/m", "property": "dielectric response", "method": {"name": "r²SCAN perturbation theory, at 0 K", "program": "dft", "known_error": "In our tests against measurements, in r²SCAN, electronic permittivities over 5, in transition metals' compounds, were typically 16% too high (12 crystals), and static ones over 40 were from 6 to 130% too high, the largest worst (8, mostly measured at room temperature)."}, "notes": ["The indices and the reflectance, at normal incidence, hold well below the gap and above the vibrations, and the polarisability is by Clausius and Mossotti's relation. A single permittivity is a mean over directions, and the single index and the reflectance follow from the mean electronic permittivity. The principal indices are listed lowest first, and the birefringence is their spread.", "Tensors have x along a and y in the plane of a and b, and a Born tensor is that of the atom at its site's listed position, with a row for each direction of the field. An element's sites are numbered in the structure's order.", "The listed frequencies are harmonic, at Γ and transverse, with each degenerate set given once. Stability away from Γ wasn't calculated.", "The values leave out spin–orbit coupling.", "The remaining notes are on the crystal's structure and ground state.", "The gap in r²SCAN is typically 20 to 30% too narrow, by our tests."], "caution": "Some of these results are doubtful; see the notes after them.", "values": {"static_permittivity": 45.0, "electronic_permittivity": 7.31, "ionic_permittivity": 37.7, "refractive_index": 2.7, "principal_refractive_indices": [2.512, 2.767, 2.82], "birefringence": 0.308, "reflectance_below_the_gap": 0.211, "electronic_polarisability_Å3_per_formula_unit": 16.9, "static_permittivity_tensor": [[48.8, 0, -1.4], [0, 63.3, 0], [-1.4, 0, 22.9]], "electronic_permittivity_tensor": [[7.63, 0, 0.17], [0, 7.95, 0], [0.17, 0, 6.33]], "born_charges_e": [{"site": "Ca1", "mean": 2.59, "tensor": [[2.14, 0, 0], [0, 2.26, 0], [-0.08, 0, 3.37]]}, {"site": "Ca2", "mean": 2.59, "tensor": [[2.31, 0, 0.19], [0, 2.23, 0], [0.14, 0, 3.25]]}, {"site": "Hf", "mean": 5.27, "tensor": [[5.86, 0, 0], [0, 6.52, 0], [0.1, 0, 3.42]]}, {"site": "Sn", "mean": 3.96, "tensor": [[4.9, 0, -0.17], [0, 4.42, 0], [-0.03, 0, 2.55]]}, {"site": "N1", "mean": -3.81, "tensor": [[-3.74, 0, -0.25], [0, -4.37, 0], [-0.21, 0, -3.32]]}, {"site": "N2", "mean": -3.4, "tensor": [[-3.86, 0, 0.24], [0, -3.35, 0], [0.15, 0, -2.97]]}], "infrared_active_frequencies_cm-1": [81, 103, 123, 156, 182, 199, 253, 278, 291, 295, 343, 381, 410, 410, 500], "permittivity_that_each_adds": [10.0, 0.83, 4.39, 0.33, 0.15, 0.0, 1.19, 7.36, 7.81, 3.54, 0.21, 0.92, 0.6, 0.25, 0.04], "other_optical_frequencies_cm-1": [371, 399, 444, 444, 570, 632], "highest_polar_longitudinal_frequency_cm-1": 619}, "structure": {"cell": {"a": 5.728, "b": 3.281, "c": 5.915, "beta": 109.63}, "sites": [["Ca", "1a", 0, 0, 0], ["Ca", "1e", 0.5, 0.5, 0], ["Hf", "1f", 0, 0.5, 0.5], ["Sn", "1g", 0.5, 0, 0.5], ["N", "2m", 0.2302, 0, 0.719], ["N", "2n", 0.2607, 0.5, 0.2854]], "relaxed_in": "r²SCAN", "starting_structure": "a calculated one from the Alexandria database"}, "ground_state": {"method": "r²SCAN", "program": "dft", "energy_above_hull_meV_per_atom": 46, "magnetic_order": "none"}, "notes_on_the_results": {"notes": ["The k-mesh may be coarse for the vibrations. It wasn't refined further, since a small error in their forces would change the static permittivity by under 4%.", "Of the 37.7 that the ions add to the mean permittivity, 10.0 comes from the vibration at 81 cm⁻¹ (kinetic energy 57% Hf, 24% Sn and 10% Ca), 7.81 from that at 291 cm⁻¹ (77% N and 17% Ca) and 7.36 from that at 278 cm⁻¹ (63% N and 33% Ca). The polar vibrations' mean frequency, weighted by what each adds and taken over inverse squares, is 132 cm⁻¹.", "The lowest optical vibration's kinetic energy is 57% Hf, 24% Sn and 10% Ca, and the highest one's 100% N.", "The structure's symmetry forbids piezoelectricity."]}, "run_times": {"this_property": ["r²SCAN DFPT Γ-point phonons, permittivity and Born charges with their ground state (8 atoms, 140 k-points, 576-point k-mesh for the density and further k-points of its own for the field's response): 1.9 min on 16 vCPUs (Intel Xeon)."]}}